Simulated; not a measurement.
{"material": "P4₂/mnm MgF₂(101) on P6₃/mmc Ru(0001)", "what": "A dielectric film's permittivity, and the inverse capacitance of its ideal interface, calculated in r²SCAN+rVV10", "check_against_measurements": "The interface capacitance from this method failed its check against measurements, so it is only an ideal, abrupt interface's and shouldn't be taken for a real device's. On six measured capacitors it did worse than guessing, being about 60 m²/F too low for two of amorphous Al₂O₃, for which sapphire stood in, and from 7 too low to 9 too high for the others. The permittivities were far better than guessing, but also missed the bars that were set beforehand: the static one through a few crystals with soft modes, and the electronic one narrowly.", "cell": {"method": "Both lattices are from r²SCAN+rVV10 in VASP, and the electrode is strained to fit the film. This is the pair's smallest fit, whose faces needn't be those that would grow. The learned potential PET-MAD, with D3's dispersion, relaxed 32 placings and chose the endings and how the two lie. r²SCAN+rVV10 in our DFT code then relaxed the stack to 0.01 eV/Å, within any symmetry that it nearly had, and with the electrode's last 3 Å held where that potential left it. The DFT runs have no spin. It wasn't searched for unstable modes, and nothing tests whether the two would react.", "film": {"bulk_lattice_lengths_A": [4.586, 4.586, 3.027], "atoms": 54, "thickness_between_outer_atoms_A": 21.7, "plane_at_the_interface_before_relaxing": "2 F"}, "electrode": {"bulk_lattice_lengths_A": [2.699, 2.699, 4.267], "atoms": 24, "thickness_between_outer_atoms_A": 10.5, "plane_at_the_interface_before_relaxing": "4 Ru", "strain_in_the_plane": "+1.8% and −1.9%"}, "shortest_distance_across": "2.26 Å, from the electrode's Ru to the film's F"}, "definitions": "The permittivity is along the film's normal. For a film of thickness t, 1/C per area is t/(ε ε₀) plus this one interface's inverse capacitance, and a capacitor's other interface adds its own. t counts from where the film would begin if all its atoms had the density of its middle, and each Å by which that plane is moved into the film adds 11.29/ε m²/F. A negative value only means that the film acts thinner than t. The added oxide thickness is the same quantity in Å of SiO₂. The electrode's imperfect screening is included. A small part of that, the Fermi level's rise within its bands, was worked out from its levels outside the program. Here t counts from 1.66 Å above the electrode's highest atom. Our DFT code's own output counts t from the input's dielectric_boundary, midway between the two sides, and lacks that small part, so it prints another value.", "with_relaxed_ions": {"method": "r²SCAN+rVV10, on 6×5 k-points with 0.15 eV of Gaussian smearing. A charged sheet over the film draws in 3×10¹² electrons per cm², and the values come from a straight line through the potential's change in the film. The ions relax in its field, at 0 K, with the film free along its normal and in shear but clamped in its plane. Constant forces cancel those that the first relaxation left.", "program": "Our DFT code (PAW, 500 eV)", "known_error": "The permittivity was a median of 4% from measurements at room temperature, on 39 crystals, but four of the five measured above 30 came out 18 to 110% too high. The inverse capacitance failed its check, and in trials on about 40 stacks a thicker film, a tighter relaxation or an electrode's finer k-mesh moved it by up to 0.8 m²/F, but for one that then fell into another structure.", "errors_from_the_lines_bend_and_any_leak_alone": {"permittivity": 0.008, "inverse_capacitance_m2_per_F": 0.05}, "static_permittivity": 4.8, "inverse_interface_capacitance_m2_per_F": -2.4, "added_oxide_thickness_A": -0.8}, "with_frozen_ions": {"method": "r²SCAN+rVV10, on 6×5 k-points with 0.15 eV of Gaussian smearing. A charged sheet over the film draws in 3×10¹² electrons per cm², and the values come from a straight line through the potential's change in the film. The ions are frozen.", "program": "Our DFT code (PAW, 500 eV)", "known_error": "The permittivity was 5% too high on average, against 36 measured crystals. This inverse capacitance wasn't compared with measurements. A k-mesh twice as fine moved it by up to 0.3 m²/F on ten electrodes. VASP repeated it within 0.5 on five of the six stacks that had a value in both codes.", "errors_from_the_lines_bend_and_any_leak_alone": {"permittivity": 0.0005, "inverse_capacitance_m2_per_F": 0.02}, "electronic_permittivity": 1.98, "inverse_interface_capacitance_m2_per_F": -0.3, "added_oxide_thickness_A": -0.1}, "bulk_crystal": {"method": "The dielectric response of the film's bulk crystal in r²SCAN+rVV10, along the film's normal, at 0 K and in a fixed cell", "program": "our DFT code", "known_error": "Against measurements, the electronic value was 5% too high on average (41 crystals). The static one was a median of 5% off (43), but up to 60% too high where a mode is soft, and over three times too high in rutile.", "pressure_at_this_lattice_GPa": 1.2, "static_permittivity": 4.72, "electronic_permittivity": 1.98}, "structure": {"about": "As relaxed above. The first 54 atoms are the film's.", "cell_in_the_plane_A": [[4.586, 0.0], [0.0, 5.495]], "symbols": "F F Mg Mg F F F F Mg Mg F F F F Mg Mg F F F F Mg Mg F F F F Mg Mg F F F F Mg Mg F F F F Mg Mg F F F F Mg Mg F F F F Mg Mg F F Ru Ru Ru Ru Ru Ru Ru Ru Ru Ru Ru Ru Ru Ru Ru Ru Ru Ru Ru Ru Ru Ru Ru Ru", "positions_A": "1.42 1.13 40.52; 0.93 3.88 40.52; 0.16 2.33 39.75; 2.19 5.08 39.75; 3.21 3.44 39.09; 3.72 0.69 39.09; 1.43 4.96 37.96; 0.92 2.21 37.96; 4.59 0.60 37.26; 2.34 3.35 37.26; 3.21 1.75 36.49; 3.73 4.49 36.49; 1.44 3.30 35.47; 0.91 0.55 35.47; 0.03 4.44 34.71; 2.31 1.69 34.71; 3.21 0.09 33.95; 3.72 2.84 33.95; 1.42 1.61 32.93; 0.92 4.36 32.93; 0.03 2.77 32.17; 2.32 0.02 32.17; 3.22 3.92 31.40; 3.71 1.17 31.40; 1.42 -0.05 30.39; 0.93 2.69 30.39; 0.03 1.10 29.63; 2.32 3.85 29.63; 3.22 2.26 28.86; 3.71 5.00 28.86; 1.42 3.77 27.85; 0.93 1.03 27.85; 0.03 4.93 27.08; 2.32 2.18 27.08; 3.22 0.59 26.31; 3.71 3.34 26.31; 1.42 2.11 25.31; 0.93 4.86 25.31; 0.03 3.26 24.54; 2.32 0.52 24.54; 3.22 4.42 23.78; 3.72 1.67 23.78; 1.43 0.45 22.77; 0.92 3.19 22.77; 4.61 1.60 22.00; 2.32 4.35 22.00; 3.21 2.75 21.25; 3.73 0.00 21.25; 1.41 4.27 20.21; 0.93 1.52 20.22; 4.61 5.41 19.46; 2.33 2.66 19.47; 3.27 1.13 18.78; 3.66 3.87 18.78; 1.86 3.88 6.00; 1.12 5.25 8.06; 1.87 3.88 10.18; 1.12 5.25 12.32; 1.88 3.87 14.45; 1.14 5.27 16.47; 1.86 1.13 6.00; 1.12 2.50 8.06; 1.88 1.13 10.18; 1.12 2.50 12.33; 1.88 1.13 14.45; 1.14 2.49 16.47; 4.16 5.25 6.00; 3.41 1.13 8.06; 4.17 5.25 10.18; 3.43 1.13 12.33; 4.18 5.25 14.48; 3.43 1.13 16.53; 4.16 2.50 6.00; 3.41 3.88 8.06; 4.17 2.50 10.18; 3.43 3.88 12.33; 4.18 2.50 14.47; 3.43 3.88 16.52"}, "run_times": ["structure search with the learned potential PET-MAD and D3 (78 atoms): 112 s on 16 vCPUs (Intel Xeon).", "r²SCAN+rVV10 relaxation of the stack in our DFT code (78 atoms): 252 s on 16 vCPUs (AMD EPYC).", "r²SCAN+rVV10 gating of the stack with frozen ions in our DFT code (78 atoms): 369 s on 16 vCPUs (AMD EPYC).", "r²SCAN+rVV10 gating of the stack with relaxed ions in our DFT code (78 atoms): 828 s on 32 vCPUs (AMD EPYC).", "r²SCAN+rVV10 dielectric response of the bulk crystal in our DFT code (6 atoms): 23 s on 16 vCPUs (AMD EPYC)."]}